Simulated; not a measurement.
{"formula": "Hf6Co5", "space_group": "Immm", "property": "relaxed structure and formation energy", "method": {"name": "r²SCAN", "program": "dft", "known_error": "On magnetic metals in our tests, it missed measured formation enthalpies by 0.08 eV per atom and volumes by 2% on average. Its competing phases and elements may have used any of our builds. Put on one zero, their energies agreed within 0.13 meV per atom in nine of ten, but about one magnetic run in fifty ended in another state."}, "notes": ["A learned potential took the relaxation's first steps, and DFT finished it. No distortion of lower symmetry was looked for, except any that an order of spins or orbitals brings, so the crystal may be unstable against one.", "The values with spin–orbit coupling rest on a further run, with no atom moved and the spins started along c. All the others leave it out.", "The hull is built from a list of measured and predicted phases of these elements, in the same method. Most of those were relaxed by a learned potential and then loosely by DFT, which in a few left the potential's cell as it was.", "In our tests the cohesive energies of 22 transition metals missed by 0.4 eV per atom on average, and a compound carries its elements' errors in proportion.", "The states at the Fermi level are averaged over about 0.1 eV.", "A label such as Hf1 counts that element's sites, in the structure's order.", "The formation energy is relative to hcp Hf and ferromagnetic fcc Co (lower in r²SCAN than its usual form).", "Our list of phases has no other structure of this formula, so none was compared.", "r²SCAN puts the magnetic metals Cr, Fe and Co too low in energy beside many of their compounds, so one that has been made can seem unstable, most of all where that element is among its competing phases. In our tests, the formation energies of CoSb, Co₂P, Zr₂Co, HfCo₂, FeGe, FeSi and Cr₃Si lay about 0.1 to 0.2 eV per atom above measured ones, but those of Pt's alloys with Cr or Fe (CrPt₃, FePt, FePt₃ and Fe₃Pt) lay about as far below.", "r²SCAN can give a metal moments that are too large, or that the real one lacks, and can choose the wrong order."], "structure": {"cell": {"a": 4.431, "b": 6.283, "c": 13.275}, "sites": [["Hf", "4g", 0, 0.2562, 0], ["Hf", "8l", 0, 0.2459, 0.3366], ["Co", "2b", 0, 0.5, 0.5], ["Co", "4i", 0, 0, 0.1671], ["Co", "4j", 0.5, 0, 0.3276]], "relaxed_in": "r²SCAN", "before_relaxation": {"source": "a calculated one from the Alexandria database", "space_group": "Immm", "cell": {"a": 4.407, "b": 6.292, "c": 13.226}, "sites": [["Hf", "4g", 0, 0.2537, 0], ["Hf", "8l", 0, 0.2473, 0.3358], ["Co", "2b", 0, 0.5, 0.5], ["Co", "4i", 0, 0, 0.1678], ["Co", "4j", 0.5, 0, 0.3283]]}}, "values": {"formation_energy_eV_per_atom": -0.277, "energy_above_hull_meV_per_atom": 98, "cohesive_energy_eV_per_atom": 5.9, "band_gap_eV": 0.0, "states_at_fermi_level_per_eV_per_atom": 0.5, "unenhanced_sommerfeld_coefficient_mJ_per_K2_per_mol_of_atoms": 1.18, "density_g_per_cm3": 12.27, "volume_Å3_per_atom": 16.8, "magnetic_order": "ferromagnetic", "kind_of_order_is_decided_in_this_method": true, "net_moment_μB_per_formula_unit": 3.25, "formation_energy_with_spin_orbit_eV_per_atom": -0.286, "band_gap_with_spin_orbit_eV": 0.0, "states_at_fermi_level_with_spin_orbit_per_eV_per_atom": 0.51, "dimensions_of_bonding": 3, "is_polar": false, "nearest_neighbours_Å": {"Hf–Co": 2.69}, "neighbours": {"Hf1": "6 Co (4 at 2.74 and 2 at 2.75 Å) and 6 Hf (1 at 3.06, 4 at 3.10 and 1 at 3.22 Å)", "Hf2": "7 Co (1 at 2.69, 3 at 2.70 and 3 at 2.73 Å) and 6 Hf (1 at 3.09, 2 at 3.10 and 3 at 3.19 Å)", "Co1": "8 Hf (4 at 2.69 and 4 at 2.74 Å) and 4 Co at 3.14 Å", "Co2": "8 Hf (6 at 2.73 and 2 at 2.74 Å) and 6 Co (2 at 3.07 and 4 at 3.14 Å)", "Co3": "8 Hf (6 at 2.70 and 2 at 2.75 Å) and 4 Co (2 at 3.07 and 2 at 3.14 Å)"}, "lowest_mixture_of_other_formulas": [{"formula": "HfCo", "space_group": "Pm-3m", "share_of_atoms": 0.909, "formation_energy_eV_per_atom": -0.412, "structure_is_from": "the Materials Project"}, {"formula": "Hf", "share_of_atoms": 0.091}], "energy_above_that_mixture_meV_per_atom": 98}, "run_times": {"relaxation_and_ground_state": ["The learned potential PET-OMat, first guess at the structure, which DFT may not use (11 atoms): 6 s on 4 vCPUs (AMD EPYC).", "r²SCAN single point, 8 runs (11 atoms): from 22 s (243 k-points, light settings) to 72 s (243 k-points, spin-polarised, light settings) on 4 vCPUs (Intel Xeon), summing to 6.2 min.", "r²SCAN single point, 25 runs (spin-polarised): from 14 s (11 atoms, 300 k-points, light settings) to 6.7 min (44 atoms, 120 k-points) on 16 vCPUs (Intel Xeon), summing to 45 min.", "r²SCAN relaxation, 4 runs (spin-polarised, 5 steps): from 37 s (11 atoms, 192 k-points) to 5.1 min (44 atoms, 60 k-points) on 16 vCPUs (Intel Xeon), summing to 8.0 min.", "r²SCAN single point with band energies (11 atoms, 480 k-points, bands at 220 k-points, spin-polarised): 94 s on 16 vCPUs (Intel Xeon).", "r²SCAN single point with density of states (11 atoms, 135 k-points, 1,080-point k-mesh for the density of states, spin-polarised): 37 s on 16 vCPUs (Intel Xeon).", "r²SCAN+SOC single point with density of states (11 atoms, 135 k-points, 1,080-point k-mesh for the density of states): 2.6 min on 16 vCPUs (Intel Xeon).", "Together these used 16 vCPU-hours."]}}